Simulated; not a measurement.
{"formula": "Y2NiCuC", "space_group": "P4/mmm", "property": "optical response and colour of a metal", "method": {"name": "r²SCAN", "program": "dft", "known_error": "In our tests on 21 metals, its reflectance near 633 nm missed the measured one by 4 percentage points in the median, but by 19 to 28 in copper, TiN and AuAl₂, and in an earlier test by 38 in VN."}, "notes": ["The spectrum is that of independent particles, without local fields or spin–orbit coupling. The free electrons' damping isn't calculated, but taken as 0.1 eV. The transitions between bands are smeared by 0.1 eV, and their lifetimes, which would smooth peaks and dips, are left out.", "A reflectance is a flat surface's at normal incidence, and the colour is that of its mirror reflection in daylight. They and ε are means over polarisations. The film is free-standing and has that mean ε, and the sunlight is AM1.5G. The sphere is far smaller than the wavelength, and a value for a range is a mean over photon energy. The dip is the lowest clear local minimum from 390 to 750 nm, and its place is only rough.", "r²SCAN puts the filled d bands of Cu too high, so any transitions from them begin too low, in a true metal by some tenths of an eV.", "The lowest plasmon is taken as the first energy at which ε₁ rises through zero with an ε₂ under 2, or under 5 if that zero is sharp. The strongest peak of energy loss can lie far higher. Over 8 eV ε₁ often grazes zero, so the plasmon can be many eV wide, and another zero could have counted. Its energy hasn't been tested against measurement."], "values": {"unscreened_plasma_energy_of_free_electrons_eV": 4.42, "least_unscreened_plasma_energy_over_polarisations_eV": 3.81, "polarisation_of_plasmon_and_onset": "along c", "lowest_plasmon_eV": 13.66, "interband_onset_eV": null, "reflectance_percent": {"450 nm": 49, "550 nm": 46, "633 nm": 46, "650 nm": 47}, "permittivity_at_633_nm": {"ε1": 1.6, "ε2": 13}, "dip_in_reflectance": {"wavelength_nm": 590, "reflectance_percent": 45}, "interband_ε2": {"0.5 eV": 36, "0.75 eV": 26, "1 eV": 20, "1.25 eV": 16, "1.5 eV": 13, "2 eV": 13, "3 eV": 8.9, "5 eV": 6.5}, "colour_CIELAB": {"L*": 73, "a*": 1, "b*": -3, "C*": 3}, "sunlight_absorbed_by_an_opaque_piece_percent": 47, "daylight_through_a_10_nm_film_percent": 33, "width_of_hyperbolic_range_eV": 0.0, "absorption_of_a_small_sphere_in_water_um2_per_um3": {"400 to 700 nm": 20, "700 to 1350 nm": 8.4}, "mean_interband_ε2_from_800_to_2500_nm": 21}, "structure": {"cell": {"a": 4.943, "c": 3.612}, "sites": [["Y", "2e", 0, 0.5, 0.5], ["Ni", "1a", 0, 0, 0], ["Cu", "1c", 0.5, 0.5, 0], ["C", "1b", 0, 0, 0.5]], "relaxed_in": "r²SCAN", "starting_structure": "a calculated one from the Alexandria database"}, "ground_state": {"method": "r²SCAN", "program": "dft", "energy_above_hull_meV_per_atom": 57, "magnetic_order": "none"}, "notes_on_the_results": {"notes": ["The free electrons' plasma energy is 4.42 eV (3.8 across c and 5.4 along c). The plasmon is given for light polarised along c, where the crystal conducts best. That polarisation's ε₁ first rises through zero at 6.29 eV, but with an ε₂ of 3.1 that is too damped to count as a plasmon. With such a loss a zero counts only if its width is under a fifth of its energy, and this one's width is 1.69 eV. The lowest zero that is sharp, or has little loss, is the plasmon at 13.66 eV.", "For light polarised along c, the ε₂ of the transitions between bands is already over 1 at 0.3 eV, the lowest energy that is looked at, so no onset is given. A clear window, in which it stays under 1 just above the plasmon, is looked for only where the plasmon lies under 5 eV.", "At 633 nm, by axis, ε is 4.1 + 14i across c and −3.5 + 11i along c. Depending on the polarisation, it reflects 43% across c and 52% along c, a contrast of 9 points.", "The absorption of a small sphere of it in water has no strong, clear peak between 0.5 and 5 eV, but rises to 72 μm² per μm³ by 5 eV. The sphere's plasmon needs ε₁ near −3.5 and a small ε₂.", "From 1.36 eV to 2.89 eV, ε₁ is negative for one polarisation and positive for another, and that is the widest of several such stretches. But to count as hyperbolic it has to be larger in size than ε₂ in both, and no such range is 0.05 eV wide. Within that stretch it comes nearest at 1.76 eV, where ε is 4.9 + 12i across c and −7.5 + 13i along c."]}, "run_times": {"this_property": ["r²SCAN single point with independent-particle optics (5 atoms, 686 k-points, 75 bands, k·p interpolation between the k-points): 43 s on 4 vCPUs (AMD EPYC)."]}}